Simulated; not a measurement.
{"formula": "Er3CuSiS7", "space_group": "P6_3", "property": "orbital make-up of the electronic states", "method": {"name": "r²SCAN, with Löwdin's projections of the states", "program": "our DFT code", "known_error": "In our tests on 61 crystals, our DFT code and VASP agreed within 0.05 eV on a centre and 1 point on a share nine times in ten, but another choice of orbitals often changes a share by 10 to 60% of itself, and typically moves a centre by 0.1 eV, or by 0.3 for an early metal's d and 0.7 for a metal's p."}, "notes": ["Our DFT code projects the states on free atoms' orbitals, made orthogonal by Löwdin's method, and our own script averages over energy, so counts and shares are approximate.", "A shell's centre is the mean energy of the middle 80% of its filled states, over all its element's atoms, and its marks are the means around their 10% and 90% points. Its count includes its share of the bonds, so a formally empty shell has one too.", "Energies are from the valence-band top, and states are counted down to −12 eV, or −17 for Er 5d, Si 3p and S 3p. A shell may have gaps between its marks, so its centre is a mean and needn't be a level. Weight in a distant band can pull a mark far out, and the centre too.", "The shares of the highest filled and the lowest empty state are means over any states that are degenerate with them. Those within 0.3 eV can differ, since a flatter band nearby can outweigh that state.", "The rest of the states lies in shells that aren't named, such as most elements' outer s, or in no orbital, as between the atoms. Most metals' empty p shells aren't projected on, so their neighbours' counts and shares take in part of that weight.", "The d shell of Er is wide enough to take in part of the neighbours' states, so its weight in the filled states can be too high.", "The remaining notes are on the crystal's structure and ground state.", "Er is calculated as trivalent, with its 4f electrons held in the core, so their moment and levels are left out. Its PAW file is pslibrary's, regenerated with an added f projector that was set by agreement with VASP.", "r²SCAN puts Cu's and Ag's filled d levels too high, so such a compound's gap is typically 0.6 to 1.1 eV too narrow, and can close."], "structure": {"cell": {"a": 9.769, "c": 5.693}, "sites": [["Er", "6c", 0.1323, 0.358, 0], ["Cu", "2a", 0, 0, 0.4436], ["Si", "2b", "1/3", "2/3", 0.5891], ["S", "2b", "1/3", "2/3", 0.2196], ["S", "6c", 0.0982, 0.259, 0.4634], ["S", "6c", 0.1048, 0.581, 0.7393]], "relaxed_in": "r²SCAN", "starting_structure": "a calculated one from the Materials Project"}, "values": {"filled_shells": {"Er 5d": {"electrons_per_atom": 1.8, "centre_eV": null, "lower_mark_eV": null, "upper_mark_eV": -1.0}, "Cu 3d": {"electrons_per_atom": 9.7, "centre_eV": -1.84, "lower_mark_eV": -3.6, "upper_mark_eV": -0.4}, "Si 3p": {"electrons_per_atom": 2.2, "centre_eV": null, "lower_mark_eV": null, "upper_mark_eV": -2.9}, "S 3p": {"electrons_per_atom": 4.7, "centre_eV": -2.88, "lower_mark_eV": -5.2, "upper_mark_eV": -0.9}}, "shares_within_0.3_eV_of_the_valence_band_top_percent": {"S 3p": 59, "Cu 3d": 31, "Er 5d": 7, "the rest": 3}, "shares_within_0.3_eV_of_the_conduction_band_bottom_percent": {"Er 5d": 77, "S 3p": 6, "Si 3p": 2, "the rest": 14}, "shares_of_the_highest_filled_state_percent": {"S 3p": 66, "Cu 3d": 27, "Er 5d": 4, "the rest": 3}, "shares_of_the_lowest_empty_state_percent": {"Er 5d": 78, "S 3p": 4, "Si 3p": 3, "the rest": 15}}, "ground_state": {"method": "r²SCAN", "program": "our DFT code", "energy_above_hull_meV_per_atom": 0, "magnetic_order_without_4f_moments": "none"}, "notes_on_the_results": {"notes": ["Part of Er 5d lies far down, among the s bands, which pull its lower mark down to −12.5 eV, and can pull its centre too, which comes out at −3.99 eV, so neither is given as a value.", "Part of Si 3p lies far down, among the s bands, which pull its lower mark down to −13.1 eV, and can pull its centre too, which comes out at −7.43 eV, so neither is given as a value."]}, "run_times": {"this_property": ["Our DFT code, r²SCAN single point with density of states (24 atoms, 45 k-points, 490-point k-mesh for the density of states): 79 s on 16 vCPUs (AMD EPYC)."]}}